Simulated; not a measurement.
{"formula": "Rb2NaU2O7", "space_group": "Cmcm", "property": "refractive index and optical absorption", "method": {"name": "r²SCAN+U by independent particles, moved to HSE06's gap, without excitons, local fields, phonons or spin–orbit coupling", "program": "dft", "known_error": "We have no test on magnets, and in our tests on 54 other crystals with direct gaps over 1.2 eV, it missed the refractive index measured below the gap by 3% on average."}, "notes": ["Spin–orbit coupling, which is left out, splits a partly filled f shell, and may change the gap and this spectrum markedly.", "The onsets share the error of HSE06's gap. We have no test on such magnets, and in our tests on four magnetic dioxides of actinides HSE06 missed the measured gap by 0.3 eV on average.", "Coordinates of k are in the reciprocal axes of the conventional cell.", "The remaining notes are on the crystal's structure and ground state.", "The ground state's moments on uranium are the spins alone, without the orbital moments that spin–orbit coupling brings. The real moments on uranium, and their order, may be quite different, or they may vanish.", "In our tests on UO₂, CeO₂ and CeF₃, the gap in r²SCAN+U was about 1 to 3 eV too narrow (against the measured gaps in Chen and Kaltsoyannis, J. Phys. Chem. C 126, 11426, 2022; Lukens et al., Chemical Science, 2023; and Itoh et al., Journal of Luminescence, 2009).", "With spin–orbit coupling a gap in r²SCAN+U is usually too narrow, so it needn't be nearer the real one than the gap without.", "r²SCAN+U can choose the wrong magnetic order, or give one to a crystal that really has none.", "With a U, an order of the f orbitals can distort a crystal far more than it really does."], "caution": "Some of these results are doubtful; see the notes after them.", "structure": {"cell": {"a": 6.106, "b": 22.563, "c": 6.095}, "sites": [["Rb", "4c", 0, 0.0585, 0.25], ["Rb", "4c", 0, 0.4411, 0.25], ["Na", "4c", 0, 0.2406, 0.25], ["U", "4c", 0, 0.6555, 0.25], ["U", "4c", 0, 0.8427, 0.25], ["O", "4c", 0, 0.5677, 0.25], ["O", "4c", 0, 0.7515, 0.25], ["O", "4c", 0, 0.9294, 0.25], ["O", "16h", 0.2428, 0.16, 0.5011]], "relaxed_in": "r²SCAN+U (U = 1 eV on uranium)", "starting_structure": "a calculated one from the Alexandria database"}, "values": {"refractive_index_at_long_wavelengths": 1.92, "electronic_permittivity": 3.67, "refractive_index_at_589_nm": 1.97, "refractive_index_at_589_nm_by_polarisation": {"along a": 1.96, "along b": 1.98, "along c": 1.96}, "birefringence_at_long_wavelengths": 0.034, "birefringence_at_589_nm": 0.029, "abbe_number": 25, "onset_of_direct_absorption_at_1_per_μm_eV": 4.33, "onset_above_band_gap_eV": 1.57, "onset_of_direct_absorption_at_10_per_μm_eV": 4.71, "direct_absorption_at_589_nm_per_μm": 0, "efficiency_of_an_ideal_solar_cell_0.5_μm_thick_by_direct_absorption_percent": 0.6}, "ground_state": {"method": "r²SCAN+U", "program": "dft", "energy_above_hull_meV_per_atom": 66, "magnetic_order": "ferromagnetic"}, "notes_on_the_results": {"notes": ["Every transition is moved up by 1.40 eV, which makes the least direct gap 2.79 eV, as in HSE06. The band gap in HSE06 is 2.76 eV, and without a phonon or the flip of a spin nothing is absorbed between the two.", "The transition across r²SCAN+U's least direct gap, at the zone-boundary point k = (0, 1, 0), is forbidden or nearly so: its Kane energy 2|p|²/m is under 0.01 eV. The first transition at that point whose mean Kane energy is 1 eV or more lies 1.93 eV higher.", "Direct absorption that is under 1 per μm, but can still matter in a thick piece, begins at the least direct gap of 2.79 eV.", "Some polarisation reaches 1 per μm at 4.27 eV, and at 4.74 eV all of them do, a spread of 0.47 eV. By axis, it is first reached at 4.27 eV along a, 4.74 eV along b and 4.31 eV along c.", "Up to 10 eV, the mean ε₂, smoothed by 0.1 eV, has peaks of 2.8 at 4.9 eV, 2.9 at 5.7 eV, 3.8 at 7.3 eV and 3.9 at 8.3 eV.", "Sunlight (AM1.5G) offers 3.4 mA/cm² above the band gap of 2.76 eV, of which a film 500 nm thick on a mirror, with no reflection at its front, absorbs 0.3. With only the radiative loss of a perfect absorber with that gap, a film's efficiency would be 0.6%. That is as uncertain as the absorption near the edge.", "The shift exceeds the gap that it corrects, so the strength of the absorption near the edge is uncertain. Where that absorption is strong, the index is uncertain too, even at long wavelengths. In a magnet one shift for all transitions is crude, and those within an ion's own shell, which colour many such crystals, are missing. With uranium, spin–orbit coupling could lower the edge by anything from almost nothing to about 1.2 eV, and no value from this spectrum is corrected for that. If p, d or f levels of uranium form a band edge, spin–orbit coupling mixes them, which can brighten a weak or forbidden transition, though not one that parity forbids, and can shrink the spread between polarisations. r²SCAN+U misplaces the f levels of uranium, so the transitions from or to them are unreliable.", "The remaining notes are on the crystal's structure and ground state.", "The crystal's relaxation began in space group I4/mmm with 12 atoms in the primitive cell, and didn't keep that symmetry."]}, "run_times": {"this_property": ["HSE06 single point with band energies, 2 runs (24 atoms, 20 k-points, bands at 4 k-points, spin-polarised): 6.2 to 8.0 min each on 16 vCPUs (Intel Xeon).", "PBEsol+U single point, 2 runs (24 atoms, 9 k-points, spin-polarised): 38 to 41 s each on 4 vCPUs (Intel Xeon).", "PBEsol+U search for the lowest filling of the orbitals (24 atoms, 9 k-points, spin-polarised, light settings): 5.4 min on 4 vCPUs (Intel Xeon).", "r²SCAN+U single point with independent-particle optics, 2 runs (24 atoms, 100 k-points, spin-polarised): 84 s (1 k-point for the optics, 81 empty bands) and 19 min (132 empty bands, k·p interpolation between the k-points) on 16 vCPUs (Intel Xeon).", "Together these used 9.8 vCPU-hours."]}}